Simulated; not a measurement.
{"formula": "Ba4Ga4SnSe12", "space_group": "P-42_1c", "property": "relaxed structure and ground state", "method": {"name": "r²SCANh", "program": "dft", "in_general": "The crystal is relaxed with density functional theory in a plane-wave PAW code, using r²SCANh, a hybrid of r²SCAN with a tenth of exact exchange, with spin. DFT starts from a learned potential's guess (PET-MAD or PET-OMat) where that lies near the starting structure, and from the starting structure too where the guess goes far. A few collinear magnetic orders are tried wherever a moment survives, and the relaxation keeps the starting symmetry unless such an order lowers it. All this is at 0 K, for perfectly ordered crystals, without zero-point energy, spin–orbit coupling, a Hubbard U or long-range dispersion forces. Here r²SCAN relaxes each crystal first and searches its magnetic orders. r²SCANh then relaxes it again on a coarser k-mesh, and its energy is corrected to the usual mesh by the change that r²SCAN shows between the two. That leaves an error of about 2 meV per atom in an insulator, and up to 20 in a metal. Where both functionals give a crystal no moments and a gap of over 0.15 eV, and r²SCAN shows that the coarser mesh displaces its structure, that is corrected in the same way."}, "values": {"volume_Å3_per_atom": 29.46, "density_g_per_cm3": 5.09, "formation_energy_eV_per_atom": -1.435, "band_gap_eV": 2.53, "least_direct_gap_eV": 2.53, "magnetic_order": "none"}, "structure": {"cell": {"a": 13.761, "c": 6.533}, "sites": [["Ba", "8e", 0.0205, 0.3062, 0.4549], ["Ga", "8e", 0.1428, 0.7551, 0.952], ["Sn", "2a", 0, 0, 0], ["Se", "8e", 0.0146, 0.6419, 0.957], ["Se", "8e", 0.0931, 0.8946, 0.75], ["Se", "8e", 0.196, 0.7918, 0.2946]], "relaxed_in": "r²SCANh", "starting_structure": "a measured one from the Crystallography Open Database", "before_relaxation": {"space_group": "P-42_1c", "cell": {"a": 13.607, "c": 6.509}, "sites": [["Ba", "8e", 0.0213, 0.3015, 0.4539], ["Ga", "8e", 0.1412, 0.7594, 0.9468], ["Sn", "2a", 0, 0, 0], ["Se", "8e", 0.0125, 0.6402, 0.9571], ["Se", "8e", 0.0877, 0.899, 0.7508], ["Se", "8e", 0.1962, 0.793, 0.2931]]}}, "measured": ["Measured at 153 K: a = 13.607 Å and c = 6.509 Å (Yin et al., Dalton Transactions, 2014; COD 7033349). The relaxed volume is 2.6% larger. In the measured cell, the relaxed fractional coordinates put every atom within 0.10 Å of its measured place."], "notes_on_the_results": {"notes": ["Relaxed Ba₄Ga₄SnSe₁₂: space group P-42_1c, 42 atoms in the primitive cell, 29.46 Å³ per atom, 5.09 g/cm³", "Neighbours: Ba has 9 Se (8 at 3.32 to 3.71 and 1 at 4.23 Å) and 3 Ga (1 at 3.86, 1 at 4.04 and 1 at 4.07 Å) [1 more Se at 4.84 Å]. Ga has 4 Se (1 at 2.35, 1 at 2.41 and 2 at 2.43 Å) [GaSe₄ tetrahedron, angles 102 to 115°]. Sn has 4 Se at 2.53 Å [SnSe₄ tetrahedron, angles 100 to 115°]. Se1 has 1 Ga at 2.35 Å and 4 Ba at 3.32 to 3.39 Å. Se2 has 1 Ga at 2.43 Å, 1 Sn at 2.53 Å (Ga–Se–Sn 104°) and 2 Ba at 3.43 and 3.71 Å. Se3 has 2 Ga at 2.41 and 2.43 Å (109° apart) and 3 Ba (1 at 3.41, 1 at 3.43 and 1 at 4.23 Å). The shortest Ga–Sn distance is 3.91 Å and Ga–Ga 3.93 Å.", "Formation energy: −1.435 eV per atom, from bcc Ba (space group Im-3m), α-Ga (space group Cmce), grey Sn (space group Fd-3m) and trigonal Se (space group P3_121).", "Magnetism: no moments.", "r²SCAN had relaxed the crystal to 29.55 Å³ per atom.", "Band gap (r²SCANh): 2.53 eV, direct, at Γ. On this structure r²SCAN's gap is 1.97 eV, and direct."]}, "run_times": {"this_calculation": ["The learned potential PET-MAD, first guess at the structure, which DFT may not use (42 atoms): 18 s on 4 vCPUs (AMD EPYC).", "r²SCAN single point, 3 runs (42 atoms): from 23 s (8 k-points, spin-polarised) to 35 s (32 k-points) on 16 vCPUs, summing to 89 s.", "r²SCAN single point (42 atoms, 4 k-points): 35 s on 4 vCPUs (AMD EPYC).", "r²SCAN relaxation (42 atoms, 8 k-points, 5 steps): 2.3 min on 4 vCPUs (Intel Xeon Platinum 8259CL).", "r²SCANh relaxation (42 atoms, 4 k-points, 6 steps): 91 s on 32 vCPUs (AMD EPYC).", "r²SCAN single point with band energies, 2 runs (42 atoms, 8 k-points): 47 s (bands at 14 k-points) and 67 s (bands at 46 k-points) on 16 vCPUs (AMD EPYC).", "r²SCANh single point with band energies (42 atoms, 4 k-points, bands at 3 k-points): 3.0 min on 32 vCPUs (Intel Xeon).", "Together these used 3.5 vCPU-hours."]}}